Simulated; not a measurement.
{"film": "amorphous InGaZnO₄ (cooled at 270 K/ps)", "defect": "an oxygen vacancy", "method": "Plane-wave PAW DFT in VASP 6.6.1, with the potentials In_d, Ga_d_GW, Zn, O and H, at 450 eV, in a periodic amorphous cell of about 72 metal atoms, made self-consistent at the one k-point (¼, ¼, ¼). Each run begins with a rough one in PBEsol, which in a charged cell gives a BRMIX warning, as it starts from neutral atoms. Every run is a single point at a structure that r²SCAN relaxed in our DFT code, in a cell that a learned potential had quenched. A defect's structure is a minimum from a search about one site. It needn't be the lowest there, nor its charge the stable one. The cell has one defect for about 100 O, and a uniform background cancels any charge. Its O are matched to the perfect film's by the least movement, which also names any vacant site, and a distance from the defect is from the nearest of that site and its H. r²SCAN and LAK are meta-GGAs, and HSE06 is a screened hybrid. A quadrupole coupling, as NMR sees it, is C_Q = eQV_zz/h, where V_zz is the largest principal value in size of the electric field gradient at the nucleus, with the atoms at rest and no spin. η is that tensor's asymmetry, from 0 to 1, and near 1 the sign of C_Q means little. Q is 2.85783 for ²H, −25.58 for ¹⁷O, 772 for ¹¹⁵In, 107 for ⁷¹Ga and 122 for ⁶⁷Zn, in mb (Pyykkö, Mol. Phys. 116, 1328, 2018), the last good to 8%. The cores are frozen, so their polarisation is left out. The atoms described are any H, any hydroxyl's O, the nearest metal to any H on metal and, where electrons are trapped, the nearby metal or pair of metals whose spheres gain most s electrons in r²SCAN. Beside an H, those must also match the metals that hold the electrons in our DFT code. If that leaves no O or no metal, the most changed one is added, which is that within 4 Å whose 1s level the defect moves most, up or down. In, Ga and Zn count as bonded to O within 2.65, 2.35 and 2.5 Å, and to H within 2.45, 2.2 and 2.25, and H to O within 1.3.", "film's_making": "The film is modelled by 8 cubic, periodic and stoichiometric cells of 168 atoms, with no surface and no hydrogen of their own. A learned potential cooled each from a melt, at 270 K/ps from 1,900 to 700 K, at no pressure. r²SCAN relaxed the cells to zero pressure, though a cube keeps a shear stress of about 1 GPa, and aged them: it put a vacancy (neutral, and +2) or a proton at each O, or a hydride beside each metal atom, relaxed, undid that and relaxed again, and kept any form that was over 0.04 eV lower with no O–O or metal–metal bond. A wider search can still find lower ones. A sputtered or ALD film isn't made so, and its structure may differ.", "known_errors": "Against PySCF's r²SCAN with all electrons in 11 small molecules, the gradients at In, Ga and Zn were on average 10 to 12% too small with the usual potentials, and 2 to 4% with semicore ones, which free the next s and p shells. With either they were about 4% too small at O, and 3% too large at H. In four cells of amorphous InGaZnO₄, semicore potentials raised In's by 10%, Ga's by 9% and Zn's by 4%. No value here is corrected for that. In five defects' cells with the usual potentials, a cutoff of 600 eV or four k-points moved an element's in r²SCAN by under 1% on average. No larger cell was tried, and no second code has repeated a film.", "lab_check": "Against seven measured couplings of Zn, Ga and O in crystalline oxides and hydroxides, r²SCAN's median miss was 20%, which misses our bar of 15%, LAK's 20% and HSE06's 18%. r²SCAN's were 20 to 26% too small at three Ga, 43% at the one Zn, and up to 17% too large at three O. With semicore potentials, which we tried afterwards, its median miss was 18%. We found none at In or H, or in a film.", "series": "Quadrupole couplings: oxygen vacancies in amorphous InGaZnO₄ (cooled at 270 K/ps)", "cell": {"name": "cell 5, site 114", "atoms_with_no_defect": "In24 Ga24 Zn24 O96", "side_Å": 12.91, "film's_density_g/cm³": 5.75}, "charge": "0", "metals_about_the_vacant_site_in_the_perfect_film": "GaZn2", "atoms_within_4_Å_of_the_defect_or_described_below,_by_their_numbers_in_this_cell,_xyz_in_Å": "the vacant site: 0.00 0.00 0.00; Ga 47: -0.52 -0.27 -1.34; Zn 63: 1.65 0.03 0.26; Zn 57: -0.41 1.82 0.07; O 109: -0.28 -0.72 2.53; O 85: -1.34 1.48 -1.75; Ga 41: 0.00 -2.42 1.17; Ga 28: -2.00 -0.26 1.83; O 77: 1.77 -1.91 0.86; O 164: -1.26 1.59 1.85; O 102: 0.69 -0.62 -2.69; O 79: 1.93 0.95 1.93; O 107: -1.86 -1.57 -1.57; O 86: -1.84 -2.08 1.19; O 157: 2.97 0.72 -1.06; O 150: -3.21 -0.10 0.35; Ga 39: 0.43 1.27 2.96; O 113: 0.34 3.55 -0.07; Zn 59: 1.95 0.94 -2.87; O 91: -0.42 -3.62 -0.46; Ga 31: -3.15 -1.98 -0.19; Zn 51: -3.17 1.58 -1.76", "about_this_form": ["The perfect film here is a lower form of the cell, to which the search for this defect led.", "The film doesn't go back once this defect is undone, so its changes include a lasting rearrangement."], "nuclei": [{"nucleus": "¹⁷O of atom 164", "is": "the most changed O within 4 Å", "neighbours_(and_how_many_O_each_metal_has)": "Zn at 1.99 Å (3 O), Ga at 1.99 Å (5 O), Ga at 2.05 Å (5 O), In at 2.20 Å (6 O)", "from_the_defect_Å": 2.74, "in_the_perfect_film": "Ga at 1.87 Å (5 O), Zn at 1.90 Å (4 O), In at 2.05 Å (6 O)", "moved_from_there_Å": 0.33, "in_the_perfect_film_in_r²SCAN": {"C_Q_MHz": 3.64, "η": 0.25}, "C_Q_MHz": {"r²SCAN": -1.28, "LAK": -1.24, "HSE06": -1.35}, "η": {"r²SCAN": 0.24, "LAK": 0.16, "HSE06": 0.29}}, {"nucleus": "⁷¹Ga of atom 47", "is": "a metal with a share of the trapped electrons", "neighbours": "O at 1.84, 1.88 and 1.97 Å; nearest metal Zn at 2.52 Å", "from_the_defect_Å": 1.47, "in_the_perfect_film": "O at 1.81, 1.82, 1.84 and 1.90 Å; nearest metal Zn at 2.82 Å", "moved_from_there_Å": 0.35, "s_electrons_gained_in_r²SCAN": 0.08, "in_the_perfect_film_in_r²SCAN": {"C_Q_MHz": 12.1, "η": 0.7}, "C_Q_MHz": {"r²SCAN": -15.3, "LAK": -16.7, "HSE06": -16.4}, "η": {"r²SCAN": 0.91, "LAK": 0.84, "HSE06": 0.91}}], "other_atoms_within_4_Å": {"columns": "the atom (and its neighbours), its distance from the defect in Å, C_Q in MHz in the perfect film in r²SCAN, the same here in r²SCAN, LAK and HSE06, and η here in r²SCAN", "rows": ["Zn 63 (3 O, was 4 O) 1.67 14.3 15.1 14.5 14.5 0.67", "Zn 57 (3 O, was 4 O) 1.87 31.9 27.5 27.9 27.7 0.39", "O 109 (InGa3, was InGa2) 2.65 -2.69 1.72 1.64 1.78 0.65", "O 85 (InGaZn2) 2.65 -2.09 -2.33 -2.14 -2.34 0.45", "Ga 41 (5 O, was 4 O) 2.69 -29.0 -25.1 -25.6 -26.3 0.78", "Ga 28 (5 O) 2.73 27.6 -13.4 -13.6 -13.8 1.00", "O 77 (InGaZn2) 2.74 -3.52 3.06 2.96 3.18 0.87", "O 102 (Ga2Zn) 2.84 5.51 5.39 5.04 5.59 0.56", "O 79 (GaZn2) 2.89 5.16 5.82 5.43 6.04 0.07", "O 107 (Ga3) 2.90 6.60 6.64 6.31 6.80 0.46", "O 86 (Ga3) 3.02 -4.07 -3.57 -3.41 -3.69 0.75", "O 157 (In2Zn2) 3.23 2.96 3.02 2.81 3.19 0.67", "O 150 (InGa2) 3.23 3.17 3.28 3.15 3.41 0.66", "Ga 39 (5 O, was 4 O) 3.25 31.9 -17.1 -17.3 -17.8 0.72", "O 113 (Ga2Zn) 3.57 5.55 5.76 5.43 5.91 0.19", "Zn 59 (5 O) 3.59 18.7 19.2 19.6 19.1 0.28", "O 91 (InGa2) 3.67 5.60 5.67 5.43 5.82 0.61", "Ga 31 (5 O) 3.73 17.0 20.3 20.4 20.8 0.27", "Zn 51 (3 O) 3.95 -53.7 -52.1 -51.7 -55.1 0.81"]}, "run_times": ["r²SCAN ground state, with core levels and field gradients, in VASP, 2 runs (167 to 168 atoms): 588 to 667 s each on 16 vCPUs (AMD EPYC, Intel Xeon).", "LAK ground state, with core levels and field gradients, in VASP (167 atoms): 920 s on 16 vCPUs (AMD EPYC).", "HSE06 ground state, with core levels and field gradients, in VASP (167 atoms): 2,915 s on 16 vCPUs (Intel Xeon)."]}